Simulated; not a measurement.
{"material": "TiSb₂ on GaAs(110)", "family": "metallic compounds on III–V and II–VI semiconductors", "design": {"semiconductor": "GaAs", "face": "(110)", "contact": "TiSb2"}, "name": "TiSb₂ on GaAs(110)", "semiconductor": "GaAs", "semiconductor_face": "(110)", "contact": "TiSb2", "contact_structure": "relaxed from COD 8100156", "contact_space_group": "I4/mcm", "spin": "none, so any magnetic order is left out", "terminating_element": null, "segregated_element": null, "method": "Periodic cells of alternating semiconductor and contact, each with two interfaces and its own orientation of the contact, which takes the strain. The learned potential PET-MAD chose each cell's endings and arrangement. Our DFT code then relaxed all but the semiconductor's middle in r²SCAN (PAW, 480 eV). A barrier joins r²SCAN's Fermi level to the bulk's HSE06 band edges through the electrostatic potential in that middle, with spin–orbit coupling in the valence edge. It and the interface energy are means of the cell's two interfaces. The interface energy is against the bulk semiconductor and the strained contact, whose strain energy is the learned potential's, at the chemical potentials given, which are in the middle of any range that is left free, and against the pure element for any added atoms. That with no reservoir has each cell at the potentials that favour it least, of those that the two crystals allow. A relaxation has settled once its forces are under 0.12 eV/Å and the next step promises under 0.03 eV, or once they are under 0.35 eV/Å and two steps have gained under 0.03 eV.", "check_against_measurements": {"summary": "This method failed its comparison with measurements on such contacts. Against 47 published barriers of cleanly laid contacts on III–V crystals, nearly all pure metals and two on an antimony-covered face, it was 0.30 eV off (root mean square), and 0.19 eV too low on average. The difference between two contacts on one crystal was 0.22 eV off, which is worse than the 0.17 eV of predicting none, though the difference between two semiconductors under one metal did beat that. These compounds, the ordered alloys and interface energies are unchecked. So these values are this method's, and aren't known to be a real contact's.", "properties": {}}, "notes": ["arsenic's chemical potential is against its layers as r²SCAN relaxed them, which lie much further apart than in grey arsenic", "every interface is clean and at 0 K; the search lets the outer 3 to 4 Å of each crystal mix, which for a reactive metal can take up most or all of the contact, as that may be only 11 Å thick", "the search is short and can miss the lowest arrangement, and the barriers have no image lowering or band bending", "the k-mesh is shifted to leave out the zone's centre, so states at a band's very edge aren't sampled; a negative barrier means that the Fermi level lies in the band, and its size is rough", "VASP supplied the band edges' small steps from the k-mesh to the true extrema, and the spin–orbit shift"], "electron_barrier_eV": 0.56, "hole_barrier_eV": 0.67, "hse06_band_gap_eV": 1.23, "interface_energy_J_per_m2": 0.98, "interface_energy_with_no_reservoir_J_per_m2": 1.23, "values_are": "means over the cells", "cells_without_a_result": 0, "barrier_standard_error_eV": 0.08, "barrier_standard_error_is": "from the 0.14 eV by which such a contact's cells usually scatter", "chemical_potentials_against_the_elements_eV": {"Ga": -0.45, "As": -0.45, "Ti": -0.63, "Sb": -0.32}, "cells": [{"contact_face": "(101)", "contact_strains_percent": [4.5, -2.2], "area_angstrom2": 91.0, "formula": "As54Ga55Sb38Ti21", "electron_barrier_eV": 0.6, "hole_barrier_eV": 0.62, "interface_energy_J_per_m2": 0.98, "rough_electron_barriers_at_the_semiconductors_upper_and_lower_faces_from_the_field_in_its_middle_eV": [0.53, 0.68], "k_mesh": [6, 2, 1], "largest_force_eV_per_angstrom": 0.029, "relaxation_settled": true, "thickest_mixed_layer_angstrom": 0.6, "contact_atoms": 59, "contact_atoms_over_3.6_angstrom_from_the_semiconductors": 35, "structure_from_the_learned_potential": {"lattice_angstrom": [[0.0, 5.671, 0.0], [-16.039, 0.0, 0.0], [0.138, 0.861, 42.027]], "species": ["Sb", "Sb", "Sb", "Ti", "Ti", "Ti", "Sb", "Sb", "Sb", "Sb", "Sb", "Ti", "Ti", "Ti", "Sb", "Sb", "Sb", "Sb", "Ga", "As", "As", "Ga", "Ga", "Ga", "As", "Ga", "As", "Ga", "Ga", "As", "As", "Ga", "As", "Ga", "As", "As", "As", "As", "Ga", "Ga", "As", "Ga", "Ga", "Ga", "Ga", "Ga", "Ga", "As", "As", "As", "As", "Ga", "As", "Ga", "As", "Ga", "As", "Ga", "As", "Ga", "As", "Ga", "As", "Ga", "As", "Ga", "As", "Ga", "As", "Ga", "As", "Ga", "As", "Ga", "As", "Ga", "As", "Ga", "As", "Ga", "As", "Ga", "As", "Ga", "As", "Ga", "As", "Ga", "As", "Ga", "As", "Ga", "As", "Ga", "As", "Ga", "As", "Ga", "As", "Ga", "As", "Ga", "As", "Ga", "As", "Ga", "As", "As", "As", "As", "As", "Ga", "Ga", "Ga", "Ga", "Ga", "Ga", "Ga", "Ga", "As", "As", "As", "As", "As", "As", "Ti", "Ga", "Ti", "Ti", "Sb", "Sb", "Ga", "Sb", "Sb", "Sb", "Ti", "Ti", "Ti", "Sb", "Sb", "Sb", "Sb", "Sb", "Sb", "Ti", "Ti", "Ti", "Sb", "Sb", "Sb", "Sb", "Sb", "Sb", "Ti", "Ti", "Ti", "Sb", "Sb", "Sb", "Sb", "Sb", "Sb", "Ti", "Ti", "Ti", "Sb", "Sb", "Sb"], "cartesian_positions_angstrom": [[-13.685, 3.911, -19.316], [-2.984, 5.917, -19.261], [-8.369, 2.172, -19.254], [-7.58, 4.971, -18.916], [-12.908, 1.086, -18.88], [-2.092, 3.043, -18.813], [-5.047, 3.157, -18.53], [-10.49, 5.148, -18.296], [-15.821, 1.192, -18.235], [-5.855, 0.705, -17.239], [-11.185, 2.575, -17.138], [-14.024, 2.649, -16.714], [-3.486, 4.735, -16.715], [-8.726, 1.129, -16.584], [-0.419, 4.526, -16.625], [-12.978, 5.214, -16.432], [-2.837, 1.917, -16.251], [-7.915, 3.967, -16.176], [-5.352, 3.321, -15.407], [-14.108, 1.617, -14.256], [-9.968, 1.429, -14.22], [-16.039, 5.702, -14.143], [-4.031, 5.426, -14.038], [-12.06, 5.839, -14.007], [-5.878, 1.412, -13.858], [-7.943, 5.677, -13.97], [-2.047, 1.308, -13.832], [-9.986, 2.846, -12.166], [-14.066, 2.851, -12.108], [-12.034, 4.245, -12.143], [-16.036, 4.289, -12.107], [-2.012, 2.892, -11.96], [-7.969, 4.228, -12.011], [-5.983, 2.774, -11.862], [-4.034, 4.226, -11.908], [-10.038, 1.434, -10.109], [-14.016, 1.423, -10.092], [-1.977, 1.422, -9.999], [-12.021, 5.65, -10.093], [-16.017, 5.676, -10.059], [-6.033, 1.374, -9.906], [-8.053, 5.665, -10.01], [-3.993, 5.688, -9.962], [-10.044, 2.817, -8.046], [-14.022, 2.825, -8.045], [-1.98, 2.842, -8.002], [-6.025, 2.858, -7.978], [-12.028, 4.262, -8.051], [-16.017, 4.26, -8.041], [-8.048, 4.244, -8.014], [-3.996, 4.241, -7.992], [-12.029, 0.0, -6.015], [-14.034, 1.418, -6.015], [-8.019, 0.0, -6.015], [-10.024, 1.418, -6.015], [-4.01, 0.0, -6.015], [-6.015, 1.418, -6.015], [0.0, 0.0, -6.015], [-2.005, 1.418, -6.015], [-10.024, 2.835, -4.01], [-12.029, 4.253, -4.01], [-6.015, 2.835, -4.01], [-8.019, 4.253, -4.01], [-2.005, 2.835, -4.01], [-4.01, 4.253, -4.01], [-14.034, 2.835, -4.01], [0.0, 4.253, -4.01], [-8.019, 0.0, -2.005], [-10.024, 1.418, -2.005], [-4.01, 0.0, -2.005], [-6.015, 1.418, -2.005], [0.0, 0.0, -2.005], [-2.005, 1.418, -2.005], [-12.029, 0.0, -2.005], [-14.034, 1.418, -2.005], [-6.015, 2.835, 0.0], [-8.019, 4.253, 0.0], [-2.005, 2.835, 0.0], [-4.01, 4.253, 0.0], [-14.034, 2.835, 0.0], [0.0, 4.253, 0.0], [-10.024, 2.835, 0.0], [-12.029, 4.253, 0.0], [-4.01, 0.0, 2.005], [-6.015, 1.418, 2.005], [0.0, 0.0, 2.005], [-2.005, 1.418, 2.005], [-12.029, 0.0, 2.005], [-14.034, 1.418, 2.005], [-8.019, 0.0, 2.005], [-10.024, 1.418, 2.005], [-2.005, 2.835, 4.01], [-4.01, 4.253, 4.01], [-14.034, 2.835, 4.01], [0.0, 4.253, 4.01], [-10.024, 2.835, 4.01], [-12.029, 4.253, 4.01], [-6.015, 2.835, 4.01], [-8.019, 4.253, 4.01], [0.0, 0.0, 6.015], [-2.005, 1.418, 6.015], [-12.029, 0.0, 6.015], [-14.034, 1.418, 6.015], [-8.019, 0.0, 6.015], [-10.024, 1.418, 6.015], [-4.01, 0.0, 6.015], [-6.015, 1.418, 6.015], [-12.03, 4.171, 7.966], [-16.018, 4.221, 8.001], [-4.01, 4.306, 8.018], [-8.055, 4.226, 8.046], [-2.02, 2.895, 7.949], [-5.992, 2.866, 8.046], [-14.034, 2.777, 8.052], [-10.051, 2.751, 8.081], [-11.893, 5.565, 9.887], [-0.063, 5.731, 9.897], [-3.882, 5.837, 9.927], [-8.139, 5.826, 9.897], [-1.925, 1.629, 9.99], [-13.972, 1.325, 10.075], [-6.031, 1.507, 10.161], [-10.124, 1.553, 10.233], [-3.663, 4.171, 11.833], [-7.708, 5.118, 12.182], [-12.3, 1.325, 12.164], [-14.93, 2.562, 12.224], [-1.575, 2.789, 12.311], [-5.337, 5.845, 12.443], [-11.684, 4.08, 12.415], [-0.63, 5.547, 12.527], [-6.043, 2.9, 12.614], [-9.049, 3.485, 13.718], [-14.125, 5.564, 13.833], [-3.533, 1.717, 13.97], [-2.694, 4.625, 14.376], [-7.922, 0.907, 14.367], [-13.27, 2.725, 14.436], [-10.794, 1.004, 14.646], [-0.203, 2.877, 14.853], [-5.566, 4.941, 15.039], [-0.909, 0.469, 16.16], [-11.608, 4.342, 16.14], [-6.324, 2.461, 16.208], [-3.798, 0.685, 16.672], [-14.515, 4.451, 16.563], [-9.225, 2.617, 16.557], [-2.991, 3.478, 17.035], [-13.706, 1.586, 17.033], [-8.374, 5.407, 16.973], [-0.482, 3.37, 18.402], [-11.192, 1.508, 18.364], [-5.876, 5.348, 18.429], [-5.003, 2.449, 18.796], [-15.688, 0.485, 18.805], [-10.357, 4.31, 18.756], [-2.551, 0.669, 19.254], [-13.246, 4.417, 19.19], [-7.948, 2.57, 19.184], [-3.296, 3.934, 20.616], [-14.006, 2.014, 20.576], [-8.69, 5.831, 20.552], [-6.262, 4.086, 20.963], [-0.849, 2.146, 21.057], [-11.572, 5.972, 20.99], [-5.384, 1.186, 21.37], [-16.063, 4.942, 21.421], [-10.74, 3.099, 21.406]]}, "structure_relaxed_in_r2scan": {"lattice_angstrom": [[0.0, 5.671, 0.0], [-16.039, 0.0, 0.0], [0.251, 0.818, 41.896]], "species": ["Sb", "Sb", "Sb", "Ti", "Ti", "Ti", "Sb", "Sb", "Sb", "Sb", "Sb", "Ti", "Ti", "Ti", "Sb", "Sb", "Sb", "Sb", "Ga", "As", "As", "Ga", "Ga", "Ga", "As", "Ga", "As", "Ga", "Ga", "As", "As", "Ga", "As", "Ga", "As", "As", "As", "As", "Ga", "Ga", "As", "Ga", "Ga", "Ga", "Ga", "Ga", "Ga", "As", "As", "As", "As", "Ga", "As", "Ga", "As", "Ga", "As", "Ga", "As", "Ga", "As", "Ga", "As", "Ga", "As", "Ga", "As", "Ga", "As", "Ga", "As", "Ga", "As", "Ga", "As", "Ga", "As", "Ga", "As", "Ga", "As", "Ga", "As", "Ga", "As", "Ga", "As", "Ga", "As", "Ga", "As", "Ga", "As", "Ga", "As", "Ga", "As", "Ga", "As", "Ga", "As", "Ga", "As", "Ga", "As", "Ga", "As", "As", "As", "As", "As", "Ga", "Ga", "Ga", "Ga", "Ga", "Ga", "Ga", "Ga", "As", "As", "As", "As", "As", "As", "Ti", "Ga", "Ti", "Ti", "Sb", "Sb", "Ga", "Sb", "Sb", "Sb", "Ti", "Ti", "Ti", "Sb", "Sb", "Sb", "Sb", "Sb", "Sb", "Ti", "Ti", "Ti", "Sb", "Sb", "Sb", "Sb", "Sb", "Sb", "Ti", "Ti", "Ti", "Sb", "Sb", "Sb", "Sb", "Sb", "Sb", "Ti", "Ti", "Ti", "Sb", "Sb", "Sb"], "cartesian_positions_angstrom": [[-13.726, 3.909, -19.318], [-3.004, 5.879, -19.279], [-8.375, 2.129, -19.275], [-7.607, 4.922, -18.936], [-12.922, 1.045, -18.912], [-2.12, 3.014, -18.809], [-5.072, 3.149, -18.49], [-10.516, 5.149, -18.289], [-15.859, 1.234, -18.237], [-5.848, 0.634, -17.282], [-11.171, 2.486, -17.188], [-13.989, 2.644, -16.712], [-3.428, 4.71, -16.719], [-8.621, 1.203, -16.622], [-0.402, 4.542, -16.676], [-12.858, 5.146, -16.393], [-2.811, 1.884, -16.291], [-7.909, 4.025, -16.072], [-5.326, 3.313, -15.411], [-14.084, 1.6, -14.229], [-9.934, 1.45, -14.177], [-16.053, 5.724, -14.166], [-4.082, 5.434, -14.066], [-12.009, 5.845, -13.988], [-5.909, 1.425, -13.878], [-7.99, 5.69, -13.886], [-2.081, 1.315, -13.836], [-9.98, 2.847, -12.141], [-14.072, 2.862, -12.106], [-12.031, 4.247, -12.116], [-16.045, 4.302, -12.117], [-2.012, 2.895, -11.964], [-7.96, 4.224, -11.953], [-5.975, 2.774, -11.859], [-4.031, 4.239, -11.914], [-10.039, 1.434, -10.088], [-14.023, 1.429, -10.088], [-1.984, 1.428, -9.997], [-12.027, 5.655, -10.083], [-16.024, 5.682, -10.066], [-6.027, 1.374, -9.898], [-8.051, 5.672, -9.982], [-3.993, 5.688, -9.961], [-10.049, 2.819, -8.042], [-14.027, 2.826, -8.047], [-1.981, 2.843, -8.004], [-6.019, 2.861, -7.978], [-12.034, 4.264, -8.041], [-16.021, 4.263, -8.042], [-8.046, 4.24, -7.998], [-3.994, 4.243, -7.988], [-12.029, 0.0, -6.015], [-14.034, 1.418, -6.015], [-8.019, 0.0, -6.015], [-10.024, 1.418, -6.015], [-4.01, 0.0, -6.015], [-6.015, 1.418, -6.015], [0.0, 0.0, -6.015], [-2.005, 1.418, -6.015], [-10.024, 2.835, -4.01], [-12.029, 4.253, -4.01], [-6.015, 2.835, -4.01], [-8.019, 4.253, -4.01], [-2.005, 2.835, -4.01], [-4.01, 4.253, -4.01], [-14.034, 2.835, -4.01], [0.0, 4.253, -4.01], [-8.019, 0.0, -2.005], [-10.024, 1.418, -2.005], [-4.01, 0.0, -2.005], [-6.015, 1.418, -2.005], [0.0, 0.0, -2.005], [-2.005, 1.418, -2.005], [-12.029, 0.0, -2.005], [-14.034, 1.418, -2.005], [-6.015, 2.835, 0.0], [-8.019, 4.253, 0.0], [-2.005, 2.835, 0.0], [-4.01, 4.253, 0.0], [-14.034, 2.835, 0.0], [0.0, 4.253, 0.0], [-10.024, 2.835, 0.0], [-12.029, 4.253, 0.0], [-4.01, 0.0, 2.005], [-6.015, 1.418, 2.005], [0.0, 0.0, 2.005], [-2.005, 1.418, 2.005], [-12.029, 0.0, 2.005], [-14.034, 1.418, 2.005], [-8.019, 0.0, 2.005], [-10.024, 1.418, 2.005], [-2.005, 2.835, 4.01], [-4.01, 4.253, 4.01], [-14.034, 2.835, 4.01], [0.0, 4.253, 4.01], [-10.024, 2.835, 4.01], [-12.029, 4.253, 4.01], [-6.015, 2.835, 4.01], [-8.019, 4.253, 4.01], [0.0, 0.0, 6.015], [-2.005, 1.418, 6.015], [-12.029, 0.0, 6.015], [-14.034, 1.418, 6.015], [-8.019, 0.0, 6.015], [-10.024, 1.418, 6.015], [-4.01, 0.0, 6.015], [-6.015, 1.418, 6.015], [-12.031, 4.176, 7.972], [-16.007, 4.217, 7.992], [-4.016, 4.309, 8.002], [-8.046, 4.224, 8.032], [-2.021, 2.916, 7.928], [-5.995, 2.864, 8.042], [-14.024, 2.766, 8.069], [-10.046, 2.753, 8.082], [-11.862, 5.587, 9.899], [-0.093, 5.722, 9.891], [-3.881, 5.851, 9.89], [-8.124, 5.801, 9.902], [-1.941, 1.634, 9.94], [-14.008, 1.315, 10.104], [-6.024, 1.512, 10.146], [-10.084, 1.566, 10.22], [-3.645, 4.154, 11.762], [-7.821, 5.096, 12.219], [-12.326, 1.346, 12.218], [-14.932, 2.635, 12.196], [-1.58, 2.831, 12.246], [-5.399, 5.709, 12.318], [-11.799, 4.05, 12.356], [-0.679, 5.597, 12.526], [-6.236, 2.72, 12.776], [-9.149, 3.276, 13.554], [-14.18, 5.57, 13.82], [-3.574, 1.676, 13.82], [-2.758, 4.644, 14.356], [-7.99, 0.885, 14.39], [-13.363, 2.744, 14.404], [-10.933, 1.03, 14.702], [-0.266, 2.924, 14.826], [-5.612, 4.936, 14.945], [-0.935, 0.463, 16.088], [-11.641, 4.302, 16.086], [-6.314, 2.421, 16.116], [-3.83, 0.691, 16.565], [-14.558, 4.462, 16.505], [-9.262, 2.654, 16.496], [-3.005, 3.463, 16.946], [-13.725, 1.564, 16.974], [-8.388, 5.38, 16.919], [-0.481, 3.338, 18.291], [-11.183, 1.468, 18.257], [-5.845, 5.297, 18.303], [-4.964, 2.401, 18.706], [-15.671, 0.446, 18.729], [-10.33, 4.278, 18.685], [-2.528, 0.643, 19.147], [-13.234, 4.394, 19.103], [-7.92, 2.559, 19.105], [-3.241, 3.887, 20.485], [-13.949, 1.955, 20.441], [-8.615, 5.777, 20.425], [-6.192, 4.056, 20.836], [-0.815, 2.13, 20.915], [-11.518, 5.929, 20.866], [-5.323, 1.155, 21.275], [-16.01, 4.929, 21.324], [-10.672, 3.048, 21.299]]}}, {"contact_face": "(101)", "contact_strains_percent": [6.3, -3.9], "area_angstrom2": 91.0, "formula": "As57Ga56Sb41Ti22", "electron_barrier_eV": 0.5, "hole_barrier_eV": 0.72, "interface_energy_J_per_m2": 0.85, "rough_electron_barriers_at_the_semiconductors_upper_and_lower_faces_from_the_field_in_its_middle_eV": [0.45, 0.56], "k_mesh": [4, 2, 1], "largest_force_eV_per_angstrom": 0.092, "relaxation_settled": true, "thickest_mixed_layer_angstrom": 0.9, "contact_atoms": 63, "contact_atoms_over_3.6_angstrom_from_the_semiconductors": 42, "structure_from_the_learned_potential": {"lattice_angstrom": [[4.01, 5.671, 0.0], [-12.029, 5.671, 0.0], [-3.637, 0.114, 43.94]], "species": ["Sb", "Sb", "Sb", "Ti", "Ti", "Ti", "Sb", "Sb", "Sb", "Sb", "Sb", "Sb", "Ti", "Ti", "Ti", "Sb", "Sb", "As", "Ga", "Ga", "As", "As", "As", "Ga", "As", "Ga", "As", "As", "As", "As", "Ga", "Ga", "Ga", "Ga", "Ga", "Ga", "Ga", "Ga", "As", "As", "As", "As", "Ga", "As", "Ga", "As", "Ga", "As", "Ga", "As", "Ga", "As", "Ga", "As", "Ga", "As", "Ga", "As", "Ga", "As", "Ga", "As", "Ga", "As", "Ga", "As", "Ga", "As", "Ga", "As", "Ga", "As", "Ga", "As", "Ga", "As", "Ga", "As", "Ga", "As", "Ga", "As", "Ga", "As", "Ga", "As", "Ga", "As", "Ga", "As", "Ga", "As", "Ga", "As", "Ga", "As", "Ga", "As", "As", "As", "As", "As", "Ga", "Ga", "Ga", "Ga", "Ga", "Ga", "Ga", "Ga", "As", "As", "As", "As", "As", "As", "Ga", "Ga", "As", "Ga", "Ga", "As", "Ga", "Ga", "As", "Ga", "As", "As", "Ti", "As", "Ga", "Sb", "Sb", "Sb", "Ti", "Ti", "Ti", "Sb", "Sb", "Sb", "Sb", "Sb", "Sb", "Ti", "Ti", "Ti", "Sb", "Sb", "Sb", "Sb", "Sb", "Sb", "Ti", "Ti", "Ti", "Sb", "Sb", "Sb", "Sb", "Sb", "Sb", "Ti", "Ti", "Ti", "Sb", "Sb", "Sb", "Sb", "Sb", "Sb", "Ti", "Ti", "Ti", "Sb", "Sb", "Sb"], "cartesian_positions_angstrom": [[1.629, 5.515, -16.941], [-3.751, 5.514, -16.96], [-9.104, 5.465, -16.802], [-1.058, 6.439, -16.672], [-6.433, 6.331, -16.504], [-11.714, 6.342, -16.353], [-1.128, 3.316, -16.007], [-2.434, 8.941, -15.969], [-7.809, 8.954, -15.826], [-3.666, 2.545, -14.887], [-5.03, 8.117, -14.808], [-10.295, 8.188, -14.618], [0.256, 5.294, -14.443], [-4.931, 5.158, -14.319], [-6.031, 10.622, -13.975], [-2.319, 6.333, -13.96], [2.812, 6.351, -13.794], [-7.456, 6.078, -13.716], [-6.451, 8.046, -12.354], [-2.076, 8.35, -12.088], [-8.06, 4.307, -12.114], [-7.968, 10.1, -12.127], [-4.028, 4.132, -12.091], [-1.858, 2.744, -11.982], [-0.017, 4.384, -12.045], [-10.042, 8.645, -11.988], [-5.98, 7.095, -10.105], [-9.967, 7.113, -10.056], [-2.074, 7.061, -10.0], [-1.99, 1.383, -9.962], [-4.035, 5.576, -10.058], [-7.975, 5.674, -10.038], [-0.035, 5.7, -9.992], [-7.961, 11.363, -9.991], [-6.001, 8.498, -8.046], [-10.016, 8.513, -8.024], [-2.026, 8.498, -8.008], [-2.005, 2.842, -7.996], [-8.02, 4.262, -8.033], [-7.997, 9.915, -8.022], [-0.0, 4.252, -8.014], [-4.028, 4.233, -8.013], [-8.019, 5.671, -6.015], [-6.015, 7.088, -6.015], [-4.01, 5.671, -6.015], [-2.005, 7.088, -6.015], [0.0, 0.0, -6.015], [-10.024, 7.088, -6.015], [0.0, 5.671, -6.015], [-2.005, 1.418, -6.015], [-6.015, 8.506, -4.01], [-8.019, 4.253, -4.01], [-6.015, 2.835, -4.01], [-4.01, 4.253, -4.01], [2.005, 2.835, -4.01], [-8.019, 9.924, -4.01], [-2.005, 2.835, -4.01], [0.0, 4.253, -4.01], [-8.019, 5.671, -2.005], [-6.015, 7.088, -2.005], [-4.01, 5.671, -2.005], [-2.005, 7.088, -2.005], [-12.029, 5.671, -2.005], [-10.024, 7.088, -2.005], [0.0, 5.671, -2.005], [-2.005, 1.418, -2.005], [-6.015, 8.506, 0.0], [-8.019, 4.253, 0.0], [-6.015, 2.835, 0.0], [-4.01, 4.253, 0.0], [2.005, 2.835, 0.0], [-8.019, 9.924, 0.0], [-2.005, 2.835, 0.0], [0.0, 4.253, 0.0], [-8.019, 5.671, 2.005], [-6.015, 7.088, 2.005], [-4.01, 5.671, 2.005], [-2.005, 7.088, 2.005], [0.0, 0.0, 2.005], [-10.024, 7.088, 2.005], [0.0, 5.671, 2.005], [-2.005, 1.418, 2.005], [-6.015, 8.506, 4.01], [-8.019, 4.253, 4.01], [-6.015, 2.835, 4.01], [-4.01, 4.253, 4.01], [-10.024, 8.506, 4.01], [-8.019, 9.924, 4.01], [-2.005, 2.835, 4.01], [0.0, 4.253, 4.01], [-8.019, 5.671, 6.015], [-6.015, 7.088, 6.015], [-4.01, 5.671, 6.015], [-2.005, 7.088, 6.015], [0.0, 0.0, 6.015], [-10.024, 7.088, 6.015], [0.0, 5.671, 6.015], [-2.005, 1.418, 6.015], [-8.017, 4.238, 8.011], [-4.003, 4.268, 8.021], [-8.037, 9.911, 8.02], [-0.004, 4.24, 8.046], [-6.026, 8.509, 8.011], [-10.034, 8.49, 8.014], [-2.014, 2.83, 8.014], [-1.987, 8.508, 8.02], [-4.013, 5.727, 9.989], [-8.014, 5.65, 10.002], [-8.049, 11.305, 10.031], [0.008, 5.676, 10.04], [-10.048, 7.029, 9.997], [-6.039, 7.105, 10.032], [-2.003, 1.415, 10.029], [-1.978, 7.108, 10.068], [-8.007, 4.194, 11.985], [-3.965, 4.363, 12.0], [-10.084, 8.471, 11.949], [-2.02, 2.894, 11.976], [-8.098, 9.888, 12.05], [-6.052, 8.518, 12.048], [-1.913, 8.565, 12.061], [-0.013, 4.345, 12.175], [-3.98, 5.894, 13.897], [-7.935, 5.585, 13.955], [-10.122, 6.848, 13.933], [3.65, 5.547, 14.088], [-6.081, 7.175, 14.102], [-2.126, 1.673, 14.093], [0.11, 2.88, 14.254], [-1.961, 7.368, 14.252], [-1.035, 5.117, 15.016], [1.898, 4.514, 15.895], [-3.586, 4.517, 16.098], [-8.877, 4.548, 16.181], [0.333, 7.267, 16.337], [-4.986, 7.299, 16.48], [-10.3, 7.179, 16.551], [-0.899, 2.383, 16.905], [-7.669, 8.04, 16.98], [-2.273, 8.05, 17.003], [-0.908, 5.114, 18.09], [-6.342, 5.162, 18.057], [-7.598, 10.686, 18.253], [1.772, 5.918, 18.554], [-3.616, 5.893, 18.639], [-8.965, 5.931, 18.706], [1.662, 2.835, 19.106], [-3.64, 2.807, 19.086], [-5.014, 8.484, 19.15], [-7.503, 7.767, 20.427], [-0.801, 2.096, 20.397], [-2.133, 7.76, 20.337], [-7.563, 4.681, 20.86], [3.104, 4.71, 20.879], [-2.209, 4.691, 20.835], [-10.243, 5.554, 21.297], [0.458, 5.557, 21.236], [-4.884, 5.539, 21.236], [-4.814, 8.16, 22.64], [-10.18, 8.171, 22.679], [-3.481, 2.483, 22.628], [-6.128, 3.358, 23.006], [-7.501, 9.056, 23.035], [-0.812, 3.352, 23.043], [-7.595, 5.95, 23.483], [3.107, 5.949, 23.548], [-2.209, 5.94, 23.483], [-10.077, 5.217, 24.816], [0.642, 5.218, 24.836], [-4.699, 5.208, 24.742], [-6.147, 7.817, 25.246], [0.549, 2.139, 25.339], [-0.738, 7.777, 25.316], [-8.81, 8.673, 25.715], [-2.086, 3.009, 25.711], [-3.435, 8.68, 25.607]]}, "structure_relaxed_in_r2scan": {"lattice_angstrom": [[4.01, 5.671, 0.0], [-12.029, 5.671, 0.0], [-3.613, 0.192, 43.896]], "species": ["Sb", "Sb", "Sb", "Ti", "Ti", "Ti", "Sb", "Sb", "Sb", "Sb", "Sb", "Sb", "Ti", "Ti", "Ti", "Sb", "Sb", "As", "Ga", "Ga", "As", "As", "As", "Ga", "As", "Ga", "As", "As", "As", "As", "Ga", "Ga", "Ga", "Ga", "Ga", "Ga", "Ga", "Ga", "As", "As", "As", "As", "Ga", "As", "Ga", "As", "Ga", "As", "Ga", "As", "Ga", "As", "Ga", "As", "Ga", "As", "Ga", "As", "Ga", "As", "Ga", "As", "Ga", "As", "Ga", "As", "Ga", "As", "Ga", "As", "Ga", "As", "Ga", "As", "Ga", "As", "Ga", "As", "Ga", "As", "Ga", "As", "Ga", "As", "Ga", "As", "Ga", "As", "Ga", "As", "Ga", "As", "Ga", "As", "Ga", "As", "Ga", "As", "As", "As", "As", "As", "Ga", "Ga", "Ga", "Ga", "Ga", "Ga", "Ga", "Ga", "As", "As", "As", "As", "As", "As", "Ga", "Ga", "As", "Ga", "Ga", "As", "Ga", "Ga", "As", "Ga", "As", "As", "Ti", "As", "Ga", "Sb", "Sb", "Sb", "Ti", "Ti", "Ti", "Sb", "Sb", "Sb", "Sb", "Sb", "Sb", "Ti", "Ti", "Ti", "Sb", "Sb", "Sb", "Sb", "Sb", "Sb", "Ti", "Ti", "Ti", "Sb", "Sb", "Sb", "Sb", "Sb", "Sb", "Ti", "Ti", "Ti", "Sb", "Sb", "Sb", "Sb", "Sb", "Sb", "Ti", "Ti", "Ti", "Sb", "Sb", "Sb"], "cartesian_positions_angstrom": [[1.61, 5.526, -16.966], [-3.763, 5.523, -16.926], [-9.118, 5.491, -16.798], [-1.073, 6.463, -16.672], [-6.457, 6.335, -16.476], [-11.751, 6.362, -16.385], [-1.13, 3.334, -16.045], [-2.45, 8.926, -15.974], [-7.854, 8.979, -15.85], [-3.655, 2.549, -14.903], [-5.061, 8.154, -14.803], [-10.316, 8.187, -14.608], [0.27, 5.319, -14.433], [-4.893, 5.161, -14.274], [-6.093, 10.66, -14.006], [-2.271, 6.347, -13.947], [2.796, 6.364, -13.797], [-7.388, 6.067, -13.702], [-6.44, 8.029, -12.339], [-2.08, 8.352, -12.085], [-8.073, 4.309, -12.108], [-7.956, 10.061, -12.132], [-4.02, 4.122, -12.051], [-1.851, 2.746, -11.979], [-0.008, 4.378, -12.019], [-10.035, 8.642, -11.973], [-5.977, 7.096, -10.084], [-9.965, 7.104, -10.037], [-2.069, 7.069, -9.985], [-1.983, 1.386, -9.953], [-4.032, 5.582, -10.05], [-7.972, 5.669, -10.034], [-0.031, 5.71, -9.992], [-7.956, 11.349, -10.007], [-6.006, 8.507, -8.044], [-10.018, 8.511, -8.027], [-2.021, 8.5, -8.007], [-2.001, 2.842, -7.999], [-8.016, 4.259, -8.022], [-8.001, 9.922, -8.02], [0.001, 4.258, -8.012], [-4.022, 4.235, -8.0], [-8.019, 5.671, -6.015], [-6.015, 7.088, -6.015], [-4.01, 5.671, -6.015], [-2.005, 7.088, -6.015], [0.0, 0.0, -6.015], [-10.024, 7.088, -6.015], [0.0, 5.671, -6.015], [-2.005, 1.418, -6.015], [-6.015, 8.506, -4.01], [-8.019, 4.253, -4.01], [-6.015, 2.835, -4.01], [-4.01, 4.253, -4.01], [2.005, 2.835, -4.01], [-8.019, 9.924, -4.01], [-2.005, 2.835, -4.01], [0.0, 4.253, -4.01], [-8.019, 5.671, -2.005], [-6.015, 7.088, -2.005], [-4.01, 5.671, -2.005], [-2.005, 7.088, -2.005], [-12.029, 5.671, -2.005], [-10.024, 7.088, -2.005], [0.0, 5.671, -2.005], [-2.005, 1.418, -2.005], [-6.015, 8.506, 0.0], [-8.019, 4.253, 0.0], [-6.015, 2.835, 0.0], [-4.01, 4.253, 0.0], [2.005, 2.835, 0.0], [-8.019, 9.924, 0.0], [-2.005, 2.835, 0.0], [0.0, 4.253, 0.0], [-8.019, 5.671, 2.005], [-6.015, 7.088, 2.005], [-4.01, 5.671, 2.005], [-2.005, 7.088, 2.005], [0.0, 0.0, 2.005], [-10.024, 7.088, 2.005], [0.0, 5.671, 2.005], [-2.005, 1.418, 2.005], [-6.015, 8.506, 4.01], [-8.019, 4.253, 4.01], [-6.015, 2.835, 4.01], [-4.01, 4.253, 4.01], [-10.024, 8.506, 4.01], [-8.019, 9.924, 4.01], [-2.005, 2.835, 4.01], [0.0, 4.253, 4.01], [-8.019, 5.671, 6.015], [-6.015, 7.088, 6.015], [-4.01, 5.671, 6.015], [-2.005, 7.088, 6.015], [0.0, 0.0, 6.015], [-10.024, 7.088, 6.015], [0.0, 5.671, 6.015], [-2.005, 1.418, 6.015], [-8.023, 4.238, 8.004], [-4.009, 4.267, 8.011], [-8.044, 9.912, 8.008], [-0.007, 4.249, 8.045], [-6.033, 8.505, 8.018], [-10.044, 8.488, 8.022], [-2.016, 2.832, 8.019], [-1.993, 8.502, 8.03], [-4.024, 5.723, 9.983], [-8.025, 5.652, 10.001], [-8.07, 11.298, 10.026], [0.002, 5.677, 10.054], [-10.066, 7.028, 9.997], [-6.048, 7.107, 10.026], [-2.014, 1.423, 10.026], [-1.991, 7.102, 10.061], [-8.03, 4.206, 11.967], [-3.997, 4.328, 11.963], [-10.117, 8.44, 11.969], [-2.025, 2.896, 11.984], [-8.125, 9.859, 12.013], [-6.06, 8.519, 12.045], [-1.956, 8.549, 12.067], [-0.012, 4.339, 12.179], [-4.061, 5.853, 13.846], [-7.938, 5.578, 13.965], [-10.174, 6.817, 13.931], [3.601, 5.528, 14.036], [-6.104, 7.164, 14.057], [-2.174, 1.605, 14.03], [0.049, 2.873, 14.262], [-2.072, 7.302, 14.208], [-1.04, 5.127, 15.145], [1.942, 4.467, 15.926], [-3.607, 4.517, 16.064], [-8.928, 4.535, 16.154], [0.408, 7.246, 16.388], [-4.919, 7.31, 16.443], [-10.27, 7.173, 16.565], [-0.869, 2.361, 16.941], [-7.636, 7.995, 17.013], [-2.258, 8.082, 16.953], [-0.854, 5.118, 18.127], [-6.278, 5.132, 18.15], [-7.589, 10.688, 18.246], [1.797, 5.924, 18.576], [-3.567, 5.9, 18.637], [-8.917, 5.903, 18.73], [1.685, 2.858, 19.104], [-3.602, 2.846, 19.098], [-4.975, 8.515, 19.139], [-7.483, 7.74, 20.414], [-0.764, 2.068, 20.432], [-2.099, 7.737, 20.38], [-7.531, 4.681, 20.878], [3.143, 4.704, 20.879], [-2.176, 4.697, 20.843], [-10.213, 5.536, 21.318], [0.496, 5.557, 21.26], [-4.854, 5.538, 21.249], [-4.808, 8.192, 22.627], [-10.165, 8.2, 22.658], [-3.456, 2.521, 22.616], [-6.123, 3.393, 23.012], [-7.488, 9.09, 23.022], [-0.787, 3.399, 23.029], [-7.574, 5.99, 23.478], [3.134, 5.998, 23.519], [-2.187, 5.992, 23.467], [-10.036, 5.234, 24.826], [0.678, 5.232, 24.836], [-4.676, 5.223, 24.753], [-6.138, 7.863, 25.226], [0.566, 2.194, 25.319], [-0.734, 7.842, 25.269], [-8.807, 8.73, 25.687], [-2.076, 3.058, 25.662], [-3.425, 8.744, 25.577]]}}, {"contact_face": "(100)", "contact_strains_percent": [-0.2, -2.2], "area_angstrom2": 113.7, "formula": "As64Ga62Sb48Ti33", "electron_barrier_eV": 0.56, "hole_barrier_eV": 0.66, "interface_energy_J_per_m2": 1.11, "rough_electron_barriers_at_the_semiconductors_upper_and_lower_faces_from_the_field_in_its_middle_eV": [0.45, 0.67], "k_mesh": [6, 2, 1], "largest_force_eV_per_angstrom": 0.06, "relaxation_settled": true, "thickest_mixed_layer_angstrom": 0.7, "contact_atoms": 81, "contact_atoms_over_3.6_angstrom_from_the_semiconductors": 50, "structure_from_the_learned_potential": {"lattice_angstrom": [[0.0, 5.671, 0.0], [-20.049, 0.0, 0.0], [0.733, -2.131, 40.262]], "species": ["Sb", "Sb", "Sb", "Sb", "Sb", "Sb", "Sb", "Sb", "Sb", "Sb", "Sb", "Sb", "Ti", "Ti", "Ti", "Ti", "Ti", "Ti", "Ga", "Ga", "As", "Ti", "As", "As", "As", "As", "As", "As", "Ga", "Ga", "As", "As", "Ga", "Ga", "Ga", "Ga", "Ga", "Ga", "As", "Ga", "Ga", "As", "As", "As", "As", "Ga", "As", "Ga", "As", "Ga", "As", "Ga", "As", "Ga", "As", "Ga", "As", "Ga", "As", "Ga", "As", "Ga", "As", "Ga", "As", "Ga", "As", "Ga", "As", "Ga", "As", "Ga", "As", "Ga", "As", "Ga", "As", "Ga", "As", "Ga", "As", "Ga", "As", "Ga", "As", "Ga", "As", "Ga", "As", "Ga", "As", "Ga", "As", "Ga", "As", "Ga", "As", "Ga", "As", "Ga", "As", "Ga", "As", "Ga", "As", "Ga", "As", "Ga", "As", "Ga", "As", "Ga", "As", "Ga", "As", "As", "As", "As", "As", "Ga", "As", "Ga", "Ga", "Ga", "Ga", "Ga", "Ga", "As", "Ga", "As", "Ga", "As", "As", "Ga", "As", "As", "Ga", "As", "As", "Ga", "Ga", "As", "Ti", "Ti", "Ga", "As", "Ga", "Ti", "Ti", "Ti", "Ti", "Ti", "Ti", "Sb", "Sb", "Sb", "Sb", "Sb", "Sb", "Sb", "Sb", "Sb", "Sb", "Sb", "Sb", "Ti", "Ti", "Ti", "Ti", "Ti", "Ti", "Sb", "Sb", "Sb", "Sb", "Sb", "Sb", "Sb", "Sb", "Sb", "Sb", "Sb", "Sb", "Ti", "Ti", "Ti", "Ti", "Ti", "Ti", "Sb", "Sb", "Sb", "Sb", "Sb", "Sb", "Sb", "Sb", "Sb", "Sb", "Sb", "Sb", "Ti", "Ti", "Ti", "Ti", "Ti", "Ti"], "cartesian_positions_angstrom": [[-16.176, 4.085, -15.258], [-2.87, 4.253, -15.214], [-7.534, 1.406, -15.202], [-9.572, 4.177, -15.202], [-14.132, 1.257, -15.212], [-0.816, 1.43, -15.093], [-19.602, 4.259, -13.953], [-10.953, 1.009, -13.893], [-17.444, 1.076, -13.891], [-12.87, 3.936, -13.9], [-4.278, 1.416, -13.82], [-6.096, 4.452, -13.81], [-15.172, 2.618, -12.97], [-15.043, 5.493, -12.96], [-8.912, 2.642, -12.866], [-8.58, 5.51, -12.902], [-1.905, 5.593, -12.86], [-1.953, 2.82, -12.817], [-6.471, 1.601, -12.187], [-10.997, 4.222, -12.001], [-3.972, 4.194, -12.002], [-18.452, 2.633, -11.98], [-16.626, 4.142, -11.652], [-0.313, 4.104, -11.368], [-7.584, 3.89, -11.268], [-14.08, 1.442, -10.607], [-9.931, 1.57, -10.371], [-2.106, 1.542, -10.31], [-11.975, 5.687, -10.27], [-3.953, 5.58, -9.981], [-5.888, 1.323, -9.846], [-18.091, 1.42, -9.847], [-16.031, 5.765, -9.902], [-0.133, 5.893, -9.731], [-7.991, 5.807, -9.741], [-13.992, 2.786, -8.162], [-10.051, 2.798, -8.121], [-2.028, 2.775, -8.062], [-12.031, 4.306, -8.152], [-5.982, 2.884, -7.979], [-18.048, 2.912, -7.946], [-3.957, 4.228, -7.982], [-15.986, 4.233, -8.011], [-0.059, 4.24, -7.951], [-8.053, 4.206, -7.93], [-12.029, 0.0, -6.015], [-14.034, 1.418, -6.015], [-8.019, 0.0, -6.015], [-10.024, 1.418, -6.015], [-4.01, 0.0, -6.015], [-6.015, 1.418, -6.015], [0.0, 0.0, -6.015], [-2.005, 1.418, -6.015], [-16.039, 0.0, -6.015], [-18.044, 1.418, -6.015], [-10.024, 2.835, -4.01], [-12.029, 4.253, -4.01], [-6.015, 2.835, -4.01], [-8.019, 4.253, -4.01], [-2.005, 2.835, -4.01], [-4.01, 4.253, -4.01], [-18.044, 2.835, -4.01], [0.0, 4.253, -4.01], [-14.034, 2.835, -4.01], [-16.039, 4.253, -4.01], [-8.019, 0.0, -2.005], [-10.024, 1.418, -2.005], [-4.01, 0.0, -2.005], [-6.015, 1.418, -2.005], [0.0, 0.0, -2.005], [-2.005, 1.418, -2.005], [-16.039, 0.0, -2.005], [-18.044, 1.418, -2.005], [-12.029, 0.0, -2.005], [-14.034, 1.418, -2.005], [-6.015, 2.835, 0.0], [-8.019, 4.253, 0.0], [-2.005, 2.835, 0.0], [-4.01, 4.253, 0.0], [-18.044, 2.835, 0.0], [0.0, 4.253, 0.0], [-14.034, 2.835, 0.0], [-16.039, 4.253, 0.0], [-10.024, 2.835, 0.0], [-12.029, 4.253, 0.0], [-4.01, 0.0, 2.005], [-6.015, 1.418, 2.005], [0.0, 0.0, 2.005], [-2.005, 1.418, 2.005], [-16.039, 0.0, 2.005], [-18.044, 1.418, 2.005], [-12.029, 0.0, 2.005], [-14.034, 1.418, 2.005], [-8.019, 0.0, 2.005], [-10.024, 1.418, 2.005], [-2.005, 2.835, 4.01], [-4.01, 4.253, 4.01], [-18.044, 2.835, 4.01], [0.0, 4.253, 4.01], [-14.034, 2.835, 4.01], [-16.039, 4.253, 4.01], [-10.024, 2.835, 4.01], [-12.029, 4.253, 4.01], [-6.015, 2.835, 4.01], [-8.019, 4.253, 4.01], [0.0, 0.0, 6.015], [-2.005, 1.418, 6.015], [-16.039, 0.0, 6.015], [-18.044, 1.418, 6.015], [-12.029, 0.0, 6.015], [-14.034, 1.418, 6.015], [-8.019, 0.0, 6.015], [-10.024, 1.418, 6.015], [-4.01, 0.0, 6.015], [-6.015, 1.418, 6.015], [-12.02, 4.189, 7.929], [-20.035, 4.206, 7.944], [-16.062, 4.306, 8.051], [-7.973, 4.213, 8.072], [-2.074, 2.946, 7.891], [-4.054, 4.3, 8.129], [-14.076, 2.898, 7.944], [-18.008, 2.842, 8.006], [-10.006, 2.82, 8.051], [-5.963, 2.735, 8.164], [-12.186, 5.713, 9.762], [-0.036, 5.775, 9.758], [-2.059, 1.446, 9.766], [-7.987, 5.741, 10.0], [-14.077, 1.529, 9.914], [-16.025, 5.73, 10.058], [-10.084, 1.409, 10.099], [-18.079, 1.512, 10.1], [-3.951, 5.612, 10.274], [-5.933, 1.413, 10.39], [-12.826, 4.638, 11.935], [-1.69, 2.399, 11.882], [-0.12, 4.832, 11.991], [-8.641, 4.705, 12.151], [-13.121, 2.077, 12.121], [-10.639, 3.142, 12.289], [-16.051, 4.678, 12.311], [-10.825, 0.458, 12.575], [-18.009, 0.573, 12.549], [-18.242, 3.237, 12.61], [-3.206, 4.84, 12.687], [-5.753, 1.985, 13.041], [-14.364, 0.525, 13.871], [-1.17, 0.605, 13.927], [-14.444, 3.461, 13.95], [-1.203, 3.523, 14.031], [-7.803, 0.534, 14.074], [-7.818, 3.368, 14.11], [-5.393, 4.805, 14.452], [-3.535, 1.967, 14.714], [-16.75, 1.879, 14.772], [-10.088, 1.898, 14.877], [-12.041, 4.924, 14.906], [-18.878, 5.006, 14.931], [-13.382, 1.99, 16.169], [-15.494, 4.902, 16.166], [-0.045, 2.041, 16.167], [-2.156, 4.947, 16.232], [-6.724, 1.981, 16.258], [-8.803, 4.87, 16.284], [-4.435, 0.627, 17.219], [-17.799, 0.625, 17.28], [-11.106, 0.596, 17.336], [-4.424, 3.459, 17.145], [-17.785, 3.451, 17.196], [-11.097, 3.429, 17.24], [-2.106, 2.059, 18.266], [-15.458, 2.033, 18.251], [-8.775, 2.033, 18.322], [-0.084, 4.869, 18.294], [-13.445, 4.843, 18.266], [-6.736, 4.856, 18.296], [-3.413, 4.899, 19.577], [-16.78, 4.857, 19.58], [-10.084, 4.842, 19.615], [-5.438, 2.078, 19.581], [-18.82, 2.058, 19.586], [-12.13, 2.03, 19.596], [-7.76, 3.458, 20.649], [-1.098, 3.485, 20.634], [-14.454, 3.429, 20.602], [-7.753, 0.625, 20.637], [-1.09, 0.649, 20.64], [-14.461, 0.593, 20.603], [-5.442, 4.928, 21.672], [-18.815, 4.879, 21.667], [-12.137, 4.843, 21.646], [-3.412, 2.074, 21.671], [-16.778, 2.022, 21.648], [-10.086, 1.999, 21.657], [-6.758, 2.078, 23.0], [-0.078, 2.08, 22.986], [-13.442, 1.973, 22.932], [-8.782, 4.871, 22.964], [-2.108, 4.948, 23.0], [-15.454, 4.827, 22.952], [-11.093, 0.538, 24.002], [-4.449, 0.72, 24.052], [-17.767, 0.581, 24.02], [-11.146, 3.373, 23.954], [-4.418, 3.562, 23.981], [-17.78, 3.443, 23.982]]}, "structure_relaxed_in_r2scan": {"lattice_angstrom": [[0.0, 5.671, 0.0], [-20.049, 0.0, 0.0], [0.698, -1.975, 40.328]], "species": ["Sb", "Sb", "Sb", "Sb", "Sb", "Sb", "Sb", "Sb", "Sb", "Sb", "Sb", "Sb", "Ti", "Ti", "Ti", "Ti", "Ti", "Ti", "Ga", "Ga", "As", "Ti", "As", "As", "As", "As", "As", "As", "Ga", "Ga", "As", "As", "Ga", "Ga", "Ga", "Ga", "Ga", "Ga", "As", "Ga", "Ga", "As", "As", "As", "As", "Ga", "As", "Ga", "As", "Ga", "As", "Ga", "As", "Ga", "As", "Ga", "As", "Ga", "As", "Ga", "As", "Ga", "As", "Ga", "As", "Ga", "As", "Ga", "As", "Ga", "As", "Ga", "As", "Ga", "As", "Ga", "As", "Ga", "As", "Ga", "As", "Ga", "As", "Ga", "As", "Ga", "As", "Ga", "As", "Ga", "As", "Ga", "As", "Ga", "As", "Ga", "As", "Ga", "As", "Ga", "As", "Ga", "As", "Ga", "As", "Ga", "As", "Ga", "As", "Ga", "As", "Ga", "As", "Ga", "As", "As", "As", "As", "As", "Ga", "As", "Ga", "Ga", "Ga", "Ga", "Ga", "Ga", "As", "Ga", "As", "Ga", "As", "As", "Ga", "As", "As", "Ga", "As", "As", "Ga", "Ga", "As", "Ti", "Ti", "Ga", "As", "Ga", "Ti", "Ti", "Ti", "Ti", "Ti", "Ti", "Sb", "Sb", "Sb", "Sb", "Sb", "Sb", "Sb", "Sb", "Sb", "Sb", "Sb", "Sb", "Ti", "Ti", "Ti", "Ti", "Ti", "Ti", "Sb", "Sb", "Sb", "Sb", "Sb", "Sb", "Sb", "Sb", "Sb", "Sb", "Sb", "Sb", "Ti", "Ti", "Ti", "Ti", "Ti", "Ti", "Sb", "Sb", "Sb", "Sb", "Sb", "Sb", "Sb", "Sb", "Sb", "Sb", "Sb", "Sb", "Ti", "Ti", "Ti", "Ti", "Ti", "Ti"], "cartesian_positions_angstrom": [[-16.126, 3.882, -15.285], [-2.895, 4.011, -15.278], [-7.553, 1.21, -15.297], [-9.583, 4.017, -15.331], [-14.11, 1.072, -15.299], [-0.784, 1.217, -15.152], [-19.659, 3.957, -14.028], [-11.076, 0.986, -13.883], [-17.416, 0.958, -13.845], [-12.74, 3.786, -13.95], [-4.266, 1.168, -13.822], [-6.222, 4.066, -13.878], [-15.047, 2.494, -12.989], [-14.965, 5.346, -13.034], [-8.702, 2.696, -13.017], [-8.618, 5.457, -13.012], [-1.931, 5.378, -12.942], [-1.943, 2.663, -12.89], [-6.451, 1.437, -12.288], [-10.892, 4.165, -11.968], [-3.982, 4.077, -12.045], [-18.408, 2.546, -11.953], [-16.563, 4.058, -11.674], [-0.238, 4.087, -11.434], [-7.625, 4.053, -11.22], [-14.042, 1.374, -10.562], [-10.017, 1.685, -10.31], [-2.069, 1.481, -10.306], [-11.92, 5.624, -10.267], [-3.982, 5.562, -10.029], [-5.915, 1.36, -9.891], [-18.052, 1.346, -9.813], [-15.991, 5.684, -9.898], [-0.103, 5.822, -9.734], [-8.072, 5.921, -9.724], [-13.971, 2.749, -8.179], [-10.073, 2.836, -8.093], [-2.05, 2.746, -8.096], [-12.044, 4.322, -8.107], [-5.999, 2.9, -8.001], [-18.038, 2.902, -7.954], [-3.965, 4.233, -7.994], [-15.969, 4.199, -7.985], [-0.06, 4.199, -7.928], [-8.067, 4.242, -7.932], [-12.029, 0.0, -6.015], [-14.034, 1.418, -6.015], [-8.019, 0.0, -6.015], [-10.024, 1.418, -6.015], [-4.01, 0.0, -6.015], [-6.015, 1.418, -6.015], [0.0, 0.0, -6.015], [-2.005, 1.418, -6.015], [-16.039, 0.0, -6.015], [-18.044, 1.418, -6.015], [-10.024, 2.835, -4.01], [-12.029, 4.253, -4.01], [-6.015, 2.835, -4.01], [-8.019, 4.253, -4.01], [-2.005, 2.835, -4.01], [-4.01, 4.253, -4.01], [-18.044, 2.835, -4.01], [0.0, 4.253, -4.01], [-14.034, 2.835, -4.01], [-16.039, 4.253, -4.01], [-8.019, 0.0, -2.005], [-10.024, 1.418, -2.005], [-4.01, 0.0, -2.005], [-6.015, 1.418, -2.005], [0.0, 0.0, -2.005], [-2.005, 1.418, -2.005], [-16.039, 0.0, -2.005], [-18.044, 1.418, -2.005], [-12.029, 0.0, -2.005], [-14.034, 1.418, -2.005], [-6.015, 2.835, 0.0], [-8.019, 4.253, 0.0], [-2.005, 2.835, 0.0], [-4.01, 4.253, 0.0], [-18.044, 2.835, 0.0], [0.0, 4.253, 0.0], [-14.034, 2.835, 0.0], [-16.039, 4.253, 0.0], [-10.024, 2.835, 0.0], [-12.029, 4.253, 0.0], [-4.01, 0.0, 2.005], [-6.015, 1.418, 2.005], [0.0, 0.0, 2.005], [-2.005, 1.418, 2.005], [-16.039, 0.0, 2.005], [-18.044, 1.418, 2.005], [-12.029, 0.0, 2.005], [-14.034, 1.418, 2.005], [-8.019, 0.0, 2.005], [-10.024, 1.418, 2.005], [-2.005, 2.835, 4.01], [-4.01, 4.253, 4.01], [-18.044, 2.835, 4.01], [0.0, 4.253, 4.01], [-14.034, 2.835, 4.01], [-16.039, 4.253, 4.01], [-10.024, 2.835, 4.01], [-12.029, 4.253, 4.01], [-6.015, 2.835, 4.01], [-8.019, 4.253, 4.01], [0.0, 0.0, 6.015], [-2.005, 1.418, 6.015], [-16.039, 0.0, 6.015], [-18.044, 1.418, 6.015], [-12.029, 0.0, 6.015], [-14.034, 1.418, 6.015], [-8.019, 0.0, 6.015], [-10.024, 1.418, 6.015], [-4.01, 0.0, 6.015], [-6.015, 1.418, 6.015], [-12.007, 4.188, 7.923], [-20.022, 4.211, 7.945], [-16.069, 4.311, 8.055], [-7.956, 4.207, 8.052], [-2.062, 2.946, 7.897], [-4.058, 4.287, 8.102], [-14.08, 2.912, 7.942], [-18.006, 2.827, 8.025], [-9.994, 2.825, 8.042], [-5.953, 2.713, 8.169], [-12.184, 5.707, 9.753], [-0.002, 5.739, 9.802], [-2.036, 1.412, 9.726], [-7.973, 5.754, 9.966], [-14.085, 1.496, 9.874], [-16.04, 5.71, 10.094], [-10.059, 1.409, 10.073], [-18.06, 1.542, 10.148], [-3.936, 5.593, 10.244], [-5.915, 1.414, 10.384], [-12.886, 4.581, 11.904], [-1.848, 2.348, 11.885], [-0.101, 4.767, 11.993], [-8.743, 4.644, 12.06], [-13.109, 1.979, 12.085], [-10.675, 3.035, 12.184], [-16.073, 4.475, 12.293], [-10.9, 0.361, 12.562], [-17.955, 0.336, 12.43], [-19.088, 2.554, 13.15], [-3.153, 4.919, 12.67], [-5.748, 1.936, 13.132], [-14.465, 0.445, 13.822], [-1.152, 0.612, 13.914], [-14.447, 3.389, 13.909], [-1.273, 3.507, 14.016], [-7.88, 0.493, 13.992], [-7.862, 3.347, 14.032], [-5.42, 4.807, 14.399], [-3.57, 1.974, 14.756], [-16.796, 1.879, 14.656], [-10.148, 1.89, 14.773], [-12.09, 4.86, 14.868], [-18.854, 4.889, 14.832], [-13.454, 1.893, 16.137], [-15.501, 4.831, 16.154], [-0.137, 2.001, 16.213], [-2.176, 4.932, 16.246], [-6.782, 1.954, 16.206], [-8.831, 4.842, 16.242], [-4.477, 0.603, 17.191], [-17.834, 0.576, 17.225], [-11.154, 0.547, 17.278], [-4.458, 3.425, 17.165], [-17.832, 3.411, 17.184], [-11.153, 3.384, 17.196], [-2.165, 2.032, 18.269], [-15.494, 1.977, 18.22], [-8.806, 2.019, 18.268], [-0.125, 4.846, 18.284], [-13.499, 4.776, 18.244], [-6.787, 4.816, 18.254], [-3.46, 4.866, 19.576], [-16.836, 4.812, 19.569], [-10.138, 4.806, 19.569], [-5.476, 2.023, 19.579], [-18.843, 1.994, 19.588], [-12.156, 1.976, 19.552], [-7.802, 3.433, 20.613], [-1.129, 3.445, 20.634], [-14.498, 3.371, 20.593], [-7.801, 0.594, 20.597], [-1.129, 0.604, 20.645], [-14.498, 0.538, 20.595], [-5.471, 4.879, 21.652], [-18.834, 4.831, 21.683], [-12.154, 4.795, 21.621], [-3.465, 2.034, 21.673], [-16.831, 1.968, 21.668], [-10.146, 1.975, 21.627], [-6.803, 2.028, 22.974], [-0.124, 2.053, 22.989], [-13.478, 1.943, 22.923], [-8.82, 4.847, 22.949], [-2.117, 4.858, 23.033], [-15.466, 4.758, 22.985], [-11.133, 0.518, 23.958], [-4.471, 0.623, 24.01], [-17.766, 0.524, 24.039], [-11.151, 3.36, 23.938], [-4.478, 3.482, 24.019], [-17.787, 3.402, 24.068]]}}], "notes_on_the_results": {"notes": ["the search could add or remove atoms at the chemical potentials given, as if from a reservoir, and the interface energy includes what that gained; had the two crystals been their only source, with pure elements left over, the same cells would give 1.23 J/m², or less if those elements reacted in turn", "the calculated gap is 0.2 to 0.4 eV narrower than the measured one"]}, "run_times": ["structure search with the learned potential PET-MAD, 5 runs (168 to 207 atoms): 623 to 1,317 s each on 16 vCPUs (AMD EPYC).", "r²SCAN relaxation in our DFT code (168 atoms): 731 s on 16 vCPUs (AMD EPYC).", "r²SCAN single point in our DFT code (168 atoms): 1,067 s on 60 vCPUs (Intel Xeon).", "r²SCAN relaxation in our DFT code, 2 runs (176 to 207 atoms): 216 to 1,122 s each on 60 vCPUs (AMD EPYC).", "r²SCAN single point in our DFT code, 2 runs (176 to 207 atoms): 122 to 314 s each on 60 vCPUs (AMD EPYC, Intel Xeon)."]}